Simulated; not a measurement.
{"formula": "CuV2S4", "space_group": "Fd-3m", "property": "sound speeds, the Debye temperature, and rough estimates of the thermal conductivity", "method": {"name": "Christoffel's equation for sound, starting from the crystal as relaxed in revPBE", "program": "dft", "run_in": "revPBE", "by_quantity": ["Debye temperature, longitudinal speed of sound, transverse speed of sound: revPBE, from the elastic constants"], "in_general": "The elastic constants, from strained cells in the ground state's own method, give the speeds and the Debye temperature. Cahill's model gives the conductivity of a glass, and Slack's formula a rough one for the crystal, with no scattering calculated and the anharmonicity guessed from Poisson's ratio. In our test on 51 measured crystals, with r²SCAN's elastic constants, Slack's was typically off by a factor of 2.6, either way. The ground state's own program gives the stresses. Our own scripts fit the elastic constants to them, and apply the published formulas.", "caveats": ["The ground state's runs didn't search the filling of the open d or f shell, so a state of lower energy, perhaps with a gap, may have been missed."]}, "structure": {"origin_choice": 2, "cell": {"a": 9.922}, "sites": [["Cu", "8a", 0.125, 0.125, 0.125], ["V", "16d", 0.5, 0.5, 0.5], ["S", "32e", 0.2562, 0.2562, 0.2562]], "relaxed_in": "revPBE", "starting_structure": "a calculated one from the Materials Project"}, "values": {"longitudinal_sound_speed_of_a_polycrystal_in_km/s": 5.7, "shear_sound_speed_of_a_polycrystal_in_km/s": 2.86, "Debye_mean_of_the_sound_speeds_in_km/s": 3.21, "highest_sound_speed_in_any_direction_in_km/s": 5.71, "lowest_sound_speed_in_any_direction_in_km/s": 2.83, "acoustic_impedance_of_a_polycrystal_in_MRayl": 22.7, "Debye_temperature_from_the_elastic_constants_in_K": 368, "least_lattice_thermal_conductivity_at_300_K_by_Cahill's_model_in_W/(m_K)": 0.84, "lattice_thermal_conductivity_at_300_K_by_Slack's_formula_in_W/(m_K)": null}, "notes_on_the_results": {"notes": ["Sound, from the elastic constants by the DFT code's revPBE: in a polycrystal 5.70 km/s lengthwise and 2.86 in shear, from a bulk modulus of 86.0 GPa, a shear modulus of 32.7 GPa and a density of 3.99 g/cm³. Its acoustic impedance is 22.7 MRayl.", "The three waves' speeds in km/s are 5.67, 2.88 and 2.88 along a. Over all directions they range from 2.83 to 5.71.", "Debye temperature: 368 K, from a mean speed of 3.21 km/s, which is over the single crystal's directions and weights the slowest waves most.", "Cahill's model gives 0.84 W/(m K) at 300 K for the conductivity that its lattice would have as a glass, which is roughly the least that it could have.", "In revPBE it is a metal, whose electrons carry and scatter heat, so Slack's estimate is left out."]}, "run_times": {"this_calculation": ["revPBE relaxation in a fixed cell for the elastic constants, 5 runs (14 atoms, 10×10×10 k-mesh, spin-polarised): from 2.8 min (2 steps) to 10 min (7 steps) on 16 vCPUs, summing to 31 min."]}}